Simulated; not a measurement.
{"formula": "PrErCu2O2S2", "space_group": "P4mm", "property": "effective masses", "method": {"name": "r²SCAN without spin–orbit coupling or phonons, as the bare bands' conductivity masses, averaged over each edge's carriers at 300 K", "program": "Our DFT code and BoltzTraP2 26.3.1", "known_error": "We have no test with 4f electrons in the core, and in our tests against HSE06 with spin–orbit coupling, r²SCAN's mean masses were 8% off for the electrons of 12 semiconductors and 13% off for the holes of nine, which were mostly too light."}, "notes": ["A carrier's mass is the harmonic mean over directions.", "The distance to the next band is the least at one k-point, among the states within 0.1 eV of the edge.", "Real 4f levels, which are left out, can lie within the gap, and then take the place of a band edge.", "The remaining notes are on the crystal's structure and ground state.", "Pr and Er are calculated as trivalent, with their 4f electrons held in the core, so those moments and levels are left out. Their PAW files are pslibrary's, regenerated with an added f projector that was set by agreement with VASP.", "Pr's filled 4f level can really lie above the anions' bands, and narrow the gap greatly.", "r²SCAN puts Cu's and Ag's filled d levels too high, so such a compound's gap is typically 0.6 to 1.1 eV too narrow, and can close."], "values": {"electron_mass_mₑ": 0.38, "electron_masses_by_direction_mₑ": {"in the ab plane": 0.32, "along c": 0.62}, "electron_density_of_states_mass_mₑ": 0.38, "effective_density_of_conduction_states_at_300_K_per_cm3": 5.9e+18, "conduction_bottom_at": "Γ", "distance_to_the_next_conduction_band_eV": 0.6, "hole_mass_mₑ": 1.3, "hole_masses_by_direction_mₑ": {"in the ab plane": 0.96, "along c": 4.2}, "hole_density_of_states_mass_mₑ": 2.8, "effective_density_of_valence_states_at_300_K_per_cm3": 1.2e+20, "valence_top_at": "Γ", "distance_to_the_next_valence_band_eV": 0.0}, "structure": {"cell": {"a": 3.865, "c": 8.4}, "sites": [["Pr", "1a", 0, 0, 0], ["Er", "1b", 0.5, 0.5, 0.2822], ["Cu", "2c", 0.5, 0, 0.638], ["O", "2c", 0.5, 0, 0.1579], ["S", "1a", 0, 0, 0.4761], ["S", "1b", 0.5, 0.5, 0.8138]], "relaxed_in": "r²SCAN", "starting_structure": "a calculated one from the Open Quantum Materials Database"}, "ground_state": {"method": "r²SCAN", "program": "our DFT code", "energy_above_hull_meV_per_atom": 33, "magnetic_order_without_4f_moments": "none"}, "notes_on_the_results": {"notes": ["Two bands meet at the valence top, to within 5 meV."]}, "run_times": {"this_property": ["Our DFT code, r²SCAN single point with band energies, 5 runs (8 atoms, 72 k-points): from 9 s (bands at 1 k-point) to 30 s (bands at 103 k-points) on 4 vCPUs (Intel Xeon), summing to 1.9 min.", "Our DFT code, r²SCAN single point with band energies, 2 runs (8 atoms, 72 k-points, bands at 320 k-points): 14 to 18 s each on 16 vCPUs (Intel Xeon).", "BoltzTraP2, band interpolation and Boltzmann transport (8 atoms, 4 bands, 414 irreducible k-points): 19 s on 4 vCPUs (AMD EPYC).", "Together these used 17 vCPU-minutes."]}}